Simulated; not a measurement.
{"formula": "Rb2C2O4", "space_group": "Pbam", "property": "spin–orbit splittings at the band edges", "method": {"name": "r²SCAN with spin–orbit coupling", "program": "dft", "known_error": "In our tests on 11 semiconductors with no atom heavier than tellurium, r²SCAN's split-off energies were typically 5% under the measured ones (in Carrier and Wei, arXiv:cond-mat/0403409), while its gaps are usually too narrow, and its spin splittings have had only one test against measurement (Sakano et al., arXiv:1205.3005)."}, "notes": ["The bands, and so the gap, were made self-consistent with spin–orbit coupling, with no atom moved.", "The crystal has an inversion, which with time reversal keeps every level twofold, so no band's spins are split.", "Coordinates of k are in the reciprocal axes of the conventional cell.", "The remaining notes are on the crystal's structure and ground state.", "The gap in r²SCAN is typically 20 to 30% too narrow, by our tests."], "structure": {"cell": {"a": 6.307, "b": 11.304, "c": 3.601}, "sites": [["Rb", "4g", 0.0957, 0.1514, 0], ["C", "4h", 0.0682, 0.4411, 0.5], ["O", "4h", 0.0325, 0.6549, 0.5], ["O", "4h", 0.2338, 0.9524, 0.5]], "relaxed_in": "r²SCAN", "starting_structure": "a calculated one from the Materials Project"}, "values": {"r²SCAN_gap_without_the_coupling_eV": 3.41, "r²SCAN_gap_with_the_coupling_eV": 3.41, "valence_top_at": "zone-boundary point k = (0, 0, 0.5)", "conduction_bottom_at": "zone-boundary point k = (0, 0, 0.5)", "valence_spin_splitting_meV": 0, "valence_spin_splitting_coefficient_α_eV_Å": 0, "conduction_spin_splitting_meV": 0, "conduction_spin_splitting_coefficient_α_eV_Å": 0}, "ground_state": {"method": "r²SCAN", "program": "dft", "energy_above_hull_meV_per_atom": 29, "magnetic_order": "none"}, "notes_on_the_results": {"notes": ["Without the coupling, neither edge is a threefold level that lies clear of the other bands, so no split-off energy is given."]}, "run_times": {"this_property": ["r²SCAN+SOC single point with band energies (16 atoms, 36 k-points, with a search for the band edges over many further k-points): 11 s on 16 vCPUs (AMD EPYC)."]}}